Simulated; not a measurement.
{"formula": "Sr2N", "space_group": "R-3m", "property": "electric field gradients and quadrupole couplings", "method": {"name": "r²SCAN+rVV10", "program": "dft", "known_error": "In our tests on 74 crystals, 83 quadrupole couplings of various elements lay typically 10% from the measured ones, and within 25% four times in five, though small ones can be far off."}, "notes": ["The gradients are for atoms at rest. Vzz is the tensor's principal value of largest size. A coupling is the size of eQVzz/h, for the isotope's tabulated quadrupole moment Q (Stone, IAEA, INDC(NDS)-0833, 2021)."], "caution": "Some of these results are doubtful; see the notes after them.", "structure": {"cell": {"a": 3.818, "c": 20.895}, "sites": [["Sr", "6c", 0, 0, 0.2681], ["N", "3a", 0, 0, 0]], "relaxed_in": "r²SCAN+rVV10", "starting_structure": "a calculated one from the Materials Project"}, "values": {"sites": {"Sr": {"Vzz_1e21_V_per_m2": -0.2, "asymmetry": 0.0, "isotope": "87Sr", "quadrupole_coupling_size_MHz": 1.45, "highest_NQR_line_MHz": 0.241}, "N": {"Vzz_1e21_V_per_m2": 0.82, "asymmetry": 0.0, "Vzz_axis": "along c", "isotope": "14N", "quadrupole_coupling_size_MHz": 0.407, "highest_NQR_line_MHz": 0.305}}}, "ground_state": {"method": "r²SCAN+rVV10", "program": "dft", "energy_above_hull_meV_per_atom": 0, "magnetic_order": "none"}, "notes_on_the_results": {"notes": ["By Löwdin's projections, N's p orbital along the axis of Vzz holds 1.39 electrons, and the two across it 1.41 each on average. These counts move charge from anions to cations, so they compare only between sites with like neighbours, and to about 0.03 electron. So small an imbalance says little about the gradient.", "At Sr, a coarser mesh of k-points may change the gradient by up to a quarter, or by 0.04 × 10²¹ V/m² where it is small."]}, "run_times": {"this_property": ["r²SCAN+rVV10 single point with electric field gradients, 2 runs (3 atoms): 6 s (13,500 k-points) and 6 s (5,324 k-points) on 16 vCPUs (AMD EPYC).", "r²SCAN+rVV10 single point (3 atoms, 2,916 k-points): 9 s on 4 vCPUs (AMD EPYC).", "Together these used 3.8 vCPU-minutes."]}}